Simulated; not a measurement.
{"formula": "K2LiCoH6", "space_group": "P-3m1", "property": "band gap under pressure", "method": {"name": "r²SCAN, from cells of slightly less and more volume with the shape and atoms relaxed, at 0 K", "program": "dft", "known_error": "In our tests of r²SCAN on nine mostly stiff crystals without moments, the gap's dE/d ln V was on average 1.0 eV from the measured one and its dE/dP 7 meV per GPa, though a soft crystal's error per GPa can be many times that."}, "notes": ["The remaining notes are on the crystal's structure and ground state.", "The gap in r²SCAN is typically 20 to 30% too narrow, by our tests."], "structure": {"cell": {"a": 5.583, "c": 4.694}, "sites": [["K", "2d", "1/3", "2/3", 0.276], ["Li", "1a", 0, 0, 0], ["Co", "1b", 0, 0, 0.5], ["H", "6i", 0.1315, 0.8685, 0.6913]], "relaxed_in": "r²SCAN", "starting_structure": "a calculated one, made by putting other elements into a structure from the Materials Project or the Crystallography Open Database and relaxing it with the learned potential PET-OMat"}, "values": {"gap_slope_with_pressure_meV_per_GPa": 62.0, "gap_slope_with_log_volume_eV": -1.24, "least_direct_gap_slope_with_log_volume_eV": -1.27, "hydrostatic_bulk_modulus_GPa": 20.0}, "ground_state": {"method": "r²SCAN", "program": "dft", "energy_above_hull_meV_per_atom": 0, "band_gap_eV": 2.56, "magnetic_order": "none"}, "notes_on_the_results": {"notes": ["With 2% less and more volume (steps of 0.02 in ln V), and the shape and atoms relaxed, the pressure changes by +0.42 and −0.38 GPa, which is a bulk modulus of 20.0 GPa. Each 1% of volume changes a by 0.35% and c by 0.31%.", "The r²SCAN gap changes by +25 meV when squeezed and by −25 meV when stretched, so dE/d ln V is −1.24 eV and dE/dP is 62.0 meV per GPa.", "The least direct gap changes by +25 meV when squeezed and by −26 meV when stretched, so its dE/d ln V is −1.27 eV and its dE/dP is 63.8 meV per GPa."]}, "run_times": {"this_property": ["r²SCAN relaxation in a fixed cell, 5 runs (10 atoms, 384 k-points): from 3 s (1 step) to 8 s (3 steps) on 16 vCPUs (Intel Xeon), summing to 29 s.", "r²SCAN single point with band energies, 3 runs (10 atoms, 80 k-points): from 7 s (bands at 51 k-points) to 7 s (bands at 50 k-points) on 4 vCPUs (Intel Xeon), summing to 21 s.", "Together these used 9.1 vCPU-minutes."]}}